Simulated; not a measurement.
{"formula": "NaBrO3", "space_group": "P2_13", "property": "the elastic constants, and the bulk, shear and Young's moduli", "method": {"name": "small strains, starting from the crystal as relaxed in revTPSS", "program": "VASP 6.6.1", "run_in": "revTPSS", "as_run": ["VASP strained the relaxed crystal, in revTPSS."], "in_general": "The cell is strained slightly along each independent direction, its atoms are relaxed, and the elastic constants are read from the stresses, in the ground state's own method and magnetic order. The moduli are Hill's means for a dense polycrystal at 0 K. They say how a perfect crystal gives at first, and nothing of when it yields or breaks. Our DFT code, VASP or ABINIT gives the forces and stresses, and our own scripts fit the constants to them. Outside our DFT code they also relax the atoms, and they correct VASP's stress for its cutoff."}, "notes": ["VASP strained the relaxed crystal, in revTPSS."], "values": {"bulk_modulus_in_GPa": 24, "shear_modulus_in_GPa": 16, "Young's_modulus_in_GPa": 39}, "structure": {"cell": {"a": 6.779}, "sites": [["Na", "4a", 0.0764, 0.0764, 0.0764], ["Br", "4a", 0.4058, 0.4058, 0.4058], ["O", "12b", 0.008, 0.2136, 0.4024]], "relaxed_in": "revTPSS", "starting_structure": "a measured one from the Crystallography Open Database"}, "notes_on_the_results": {"notes": ["Elastic constants in GPa (atoms relaxed under strains of about 1%): C₁₁ = 48.6, C₁₂ = 12.2, C₄₄ = 14.6.", "A polycrystal, by Hill's mean: bulk modulus 24.4 GPa, shear modulus 15.9 GPa, Young's modulus 39.2 GPa, Poisson's ratio 0.23."]}, "run_times": {"this_calculation": ["The learned potential PET-OMat, finite-difference Hessian to precondition DFT's relaxation, 3 runs (20 atoms): 10 to 15 s each on 4 vCPUs (AMD EPYC), summing to 40 s.", "VASP, revTPSS relaxation in a fixed cell for the elastic constants, 3 runs (20 atoms, 54 k-points): from 2.4 min (2 steps) to 7.0 min (4 steps) on 16 vCPUs, summing to 16 min.", "Together these used 4.4 vCPU-hours."]}}